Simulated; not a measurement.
{"subject": "A step of wet etching: the Si–Cl bond of Si(SiH₃)₃–Cl, attacked in water by water, with no further water molecules", "context": "The cluster is a free molecule that stands for one site of silicon after a halogen's etch, with no lattice to hold it. The etchant is met in rinses and every aqueous bath. Clusters and etchants are crossed systematically, so this needn't be a workable etch, and one step's rate isn't a film's etch rate.", "cluster_smiles": "[SiH3][Si:1]([SiH3])([SiH3])[Cl:2]", "etchant_smiles": "[OH2:3]", "numbered_atoms": "1 is the centre, 2 leaves it, and 3 or an atom like it attacks. Protons on N, O, S and halogens are free to move, so the names are of the starting forms.", "total_charge": 0, "method": {"search": "A learned potential (OrbMol-v2), with a correction for the solvent that we fitted to DFT, searched at random for the complexes, intermediates and saddles, with protons passing directly or by way of the other molecules. It kept only paths on which the named etchant breaks the named bond, though a water may bind the centre too, and which leave the cluster's other bonds whole. So an attack by another of the molecules, on another bond or on a capping group may be faster. Most of that search ran on a quicker network that we taught to copy the potential, which then refined the lowest. All structures are closed shells, so no path by way of radicals, or of the solid's own electrons and holes, was searched.", "structures_and_vibrations": "B3LYP-D4 in PySCF, in a C-PCM continuum of water with SMD's radii (but at least 2 Å for metals), then converged the lowest candidates, followed each saddle downhill to both its ends by relaxations in short steps, and gave the vibrations, by differences of its forces. Its basis is def2-SVP on H to F, and def2-TZVP on heavier atoms without the main groups' f functions, with diffuse functions on N, chalcogens and halogens. Every structure, vibration and energy here is from DFT or beyond. ", "energies": "Final energies are single points by PySCF, in the def2-TZVPD basis with density fitting, in SMD's continuum of water at 25 °C, with SMD18's radii for Br and I and at least 2 Å for each metal. Elements past Kr have def2's scalar-relativistic core potentials, and there is no other relativity, no spin–orbit coupling and no counterpoise correction. The second continuum is C-PCM, with 1.2 times the van der Waals radii (1.32 Å for H, and at least 2.4 Å for metals) and no surface tensions. The values in a vacuum are on the same structures. There most ions with two or more negative charges don't bind their last electrons, which only the basis holds in. CCSD(T) is a composite estimate of its basis limit in a vacuum, with ωB97M-V's solvation energy added: Hartree–Fock in quadruple zeta, MP2's correlation extrapolated from triple and quadruple zeta (both by PySCF), and Psi4's DLPNO-CCSD(T) less its local MP2 in triple zeta, with its normal cut-offs, but for a tight one on pairs and looser ones on triples. The bases are jun-cc-pV(n+d)Z for H, B to F and Al to Cl, cc-pwCVnZ for the d block, and aug-cc-pwCVnZ less its highest diffuse shell for the heavier p block, with core potentials from Cu on. The d block's outer cores and the heavier p block's d shells are correlated, and other cores are frozen. On 14 small reactions of ours, the local approximation was 0.014 eV (0.6% of their mean size) from canonical CCSD(T) on average, and at most 0.04 eV (3%), and bound every complex a little too weakly.", "charges_and_bond_orders": "Charges, Wiberg's bond orders (both in intrinsic atomic orbitals) and frontier levels are ωB97M-V's in SMD. Atoms are numbered by their lines in that point's own structure, and angles are in degrees.", "free_energies": "A free energy adds to each method's energy the zero-point and thermal terms of a rigid rotor and harmonic oscillator, with Grimme's free-rotor entropy for soft modes, at 1 mol/L. Each state is the lowest arrangement that was found for it, with no symmetry number or entropy of conformers, so values are for one bond. Changes of conformer and of hydrogen bonds, the moves of protons away from an intermediate's centre or within the reactants' and products' complexes, and a metal's uptake of water are all taken to be fast.", "barriers_and_rates": "The barrier is the largest rise in free energy along the path, from the separate reactants, their complex, or any intermediate that is reached before that rise's top. B3LYP-D4, with estimated thermal terms, judges which minima off the path are so reached. But where such a minimum seemed deep enough to raise the barrier, and its way in lay within about 30 kJ/mol of that top, ωB97M-V at 25 °C settles it for all methods. Every method's barrier is along the path that is lowest by ωB97M-V, which needn't be its own lowest. Rates are Eyring's, with no tunnelling or recrossing. The continuum is that of pure water at 25 °C at every temperature, which is a rough stand-in for a hot or concentrated bath, and its own entropy is counted in the energy. Bringing molecules together costs a gas's entropy here, so a barrier from the separate reactants probably grows too fast with temperature, by roughly 15 kJ/mol in 100 K, and these rates give no reliable activation energy."}, "known_errors": "These calculations missed their check against measurements, in every method. On 31 measured rates of molecules in water, ωB97M-V's barriers are 13 kJ/mol (17%) off on average, which is over a hundredfold in rate. It orders 49 of 53 clearly different pairs of molecules' rates rightly, but its differences are about as far off as the measured ones are large. Against 19 etch rates of Si, Ge and their compounds, each taken as one site's barrier, it's 27 kJ/mol (30%) off, and orders only 16 of 21 clear pairs rightly, so it doesn't predict selectivities. Its 22 activation energies are 30 kJ/mol (51%) too low on average. No molecule tested an oxidation, fluoride's attack on Si, or any bond of Si or Ge but Si–O, and nothing tested HfO₂, ZrO₂, a low-k film or any III–V compound but AlN. In our own tests, three new searches in place of the one, with an earlier and less thorough way of following them up, moved 102 barriers by 4 kJ/mol (6%) on average, 13 of them by over 10, and by at most 26. Converging and vibrating the structures again in a triple-zeta basis on every atom moved 21 smaller cases' barriers by 1.2 kJ/mol (1.4%) on average, and by at most 4. The forces leave out the grid's response. Adding it, on a finer grid, moved 34 structures' free energies by 0.3 kJ/mol on average (0.4% of a typical barrier), and by at most 3.", "separate_reactants": {"about": "The zero of every level is the cluster alone at 1 mol/L, and the etchant together with its waters at 55.3 mol/L, each in the continuum.", "cluster": {"centre": "Si2", "centre's_charge": 0.22, "centre's_neighbours": [{"atoms": "Si2–Cl5", "group": "Cl, which leaves", "length_ang": 2.128, "bond_order": 0.82, "charge": -0.38, "hydrogen_bonds_accepted": 0}, {"atoms": "Si2–Si1", "group": "SiH₃", "length_ang": 2.348, "bond_order": 0.97, "charge": 0.42, "angle_from_the_leaving_atom": 107}, {"atoms": "Si2–Si3", "group": "SiH₃", "length_ang": 2.348, "bond_order": 0.97, "charge": 0.41, "angle_from_the_leaving_atom": 106}, {"atoms": "Si2–Si4", "group": "SiH₃", "length_ang": 2.348, "bond_order": 0.97, "charge": 0.42, "angle_from_the_leaving_atom": 107}], "highest_filled_eV": -9.617, "lowest_empty_eV": 0.582}, "etchant_with_its_waters": {"molecules": "H₂O", "highest_filled_eV": -11.678}}, "mechanism": "direct: no adduct of the new group was found to lie on the path", "lowest_path_found": [{"point": "the reactants' complex", "molecules": "Si₄H₉Cl + H₂O", "free_energy_at_25_C_kJ_per_mol": {"ωB97M-V": 13.5, "PBE0-D3(BJ)": 17.7, "r²SCAN-D4": 16.3, "LC-ωPBE-D3(BJ)": 17.0, "CCSD(T)": 18.0, "ωB97M-V in C-PCM": 12.6}, "energy_without_thermal_terms_by_ωB97M-V_kJ_per_mol": -15.1, "centre": "Si2", "centre's_charge": 0.23, "centre's_neighbours": [{"atoms": "Si2–Cl5", "group": "Cl, which leaves", "length_ang": 2.16, "bond_order": 0.76, "charge": -0.41, "hydrogen_bonds_accepted": 0}, {"atoms": "Si2–Si1", "group": "SiH₃", "length_ang": 2.347, "bond_order": 0.97, "charge": 0.42, "angle_from_the_leaving_atom": 101}, {"atoms": "Si2–Si3", "group": "SiH₃", "length_ang": 2.347, "bond_order": 0.97, "charge": 0.42, "angle_from_the_leaving_atom": 101}, {"atoms": "Si2–Si4", "group": "SiH₃", "length_ang": 2.348, "bond_order": 0.97, "charge": 0.43, "angle_from_the_leaving_atom": 105}]}, {"point": "saddle 1", "what": "Between the two ends of its descents, Si2–O6 forms, Si2–Cl5 breaks and H17 moves from O6 to Cl5.", "unstable_mode_per_cm": "120i", "that_mode_mostly_changes": ["Si2–O6", "Cl5–H17", "Si2–Cl5"], "free_energy_at_25_C_kJ_per_mol": {"ωB97M-V": 104.5, "PBE0-D3(BJ)": 107.0, "r²SCAN-D4": 103.2, "LC-ωPBE-D3(BJ)": 113.4, "CCSD(T)": 114.4, "ωB97M-V in C-PCM": 104.5}, "energy_without_thermal_terms_by_ωB97M-V_kJ_per_mol": 68.7, "centre": "Si2", "centre's_charge": 0.39, "centre's_neighbours": [{"atoms": "Si2–Cl5", "group": "Cl, which leaves", "length_ang": 2.375, "bond_order": 0.51, "charge": -0.54, "hydrogen_bonds_accepted": 0}, {"atoms": "Si2–Si1", "group": "SiH₃", "length_ang": 2.388, "bond_order": 0.91, "charge": 0.32, "angle_from_the_leaving_atom": 155}, {"atoms": "Si2–Si3", "group": "SiH₃", "length_ang": 2.363, "bond_order": 0.94, "charge": 0.38, "angle_from_the_leaving_atom": 85}, {"atoms": "Si2–Si4", "group": "SiH₃", "length_ang": 2.338, "bond_order": 0.97, "charge": 0.4, "angle_from_the_leaving_atom": 95}, {"atoms": "Si2–O6", "group": "OH₂", "length_ang": 2.009, "bond_order": 0.35, "charge": -0.67, "hydrogen_bonds_accepted": 0, "angle_from_the_leaving_atom": 77}], "other_changing_bonds": [{"atoms": "Cl5–H17", "length_ang": 2.446, "bond_order": 0}]}, {"point": "the products' complex", "molecules": "Si₄H₁₀O + HCl", "free_energy_at_25_C_kJ_per_mol": {"ωB97M-V": 36.0, "PBE0-D3(BJ)": 34.7, "r²SCAN-D4": 29.1, "LC-ωPBE-D3(BJ)": 35.3, "CCSD(T)": 38.0, "ωB97M-V in C-PCM": 30.9}, "energy_without_thermal_terms_by_ωB97M-V_kJ_per_mol": 17.3, "centre": "Si2", "centre's_charge": 0.48, "centre's_neighbours": [{"atoms": "Si2–Cl5", "group": "ClH, which leaves", "length_ang": 4.165, "bond_order": 0, "charge": -0.35, "hydrogen_bonds_accepted": 0}, {"atoms": "Si2–Si1", "group": "SiH₃", "length_ang": 2.353, "bond_order": 0.96, "charge": 0.38}, {"atoms": "Si2–Si3", "group": "SiH₃", "length_ang": 2.353, "bond_order": 0.96, "charge": 0.38}, {"atoms": "Si2–Si4", "group": "SiH₃", "length_ang": 2.349, "bond_order": 0.98, "charge": 0.39}, {"atoms": "Si2–O6", "group": "OH", "length_ang": 1.699, "bond_order": 0.7, "charge": -0.84, "hydrogen_bonds_accepted": 1}]}], "barrier": {"at_25_C_kJ_per_mol": {"ωB97M-V": 104.5, "PBE0-D3(BJ)": 107.0, "r²SCAN-D4": 103.2, "LC-ωPBE-D3(BJ)": 113.4, "CCSD(T)": 114.4, "ωB97M-V in C-PCM": 104.5}, "range_over_the_methods_kJ_per_mol": 11.2, "that_range_as_percent_of_ωB97M-V's_barrier": 11, "by_ωB97M-V_it_runs": "from the separate reactants to saddle 1", "its_parts_by_ωB97M-V_kJ_per_mol": {"energy_in_a_vacuum": 85.5, "the_continuum": -16.7, "zero_point_energy": 9.0, "thermal_enthalpy": -2.9, "minus_T_times_entropy": 29.7}, "the_same_rise_by_the_structures'_B3LYP-D4_kJ_per_mol": 116.0}, "rates": [{"celsius": 25, "barrier_by_ωB97M-V_kJ_per_mol": 104.5, "log10_of_the_rate_per_second_in_pure_water": {"ωB97M-V": -5.5, "PBE0-D3(BJ)": -5.9, "r²SCAN-D4": -5.3, "LC-ωPBE-D3(BJ)": -7.1, "CCSD(T)": -7.2, "ωB97M-V in C-PCM": -5.5}}, {"celsius": 80, "barrier_by_ωB97M-V_kJ_per_mol": 109.7, "log10_of_the_rate_per_second_in_pure_water": {"ωB97M-V": -3.4, "PBE0-D3(BJ)": -3.7, "r²SCAN-D4": -3.2, "LC-ωPBE-D3(BJ)": -4.7, "CCSD(T)": -4.8, "ωB97M-V in C-PCM": -3.4}}, {"celsius": 160, "barrier_by_ωB97M-V_kJ_per_mol": 117.1, "log10_of_the_rate_per_second_in_pure_water": {"ωB97M-V": -1.2, "PBE0-D3(BJ)": -1.5, "r²SCAN-D4": -1.0, "LC-ωPBE-D3(BJ)": -2.2, "CCSD(T)": -2.3, "ωB97M-V in C-PCM": -1.2}}], "net_reaction": {"about": "That bond's reaction with the neutral reagent, between separate molecules in the continuum with no explicit water, each at 1 mol/L but for water, which is pure. Against eight measured equilibria, ωB97M-V's net reactions are 28 kJ/mol (109%) too favourable for the four in which HF replaces a borate's OH, and 6 (47%) off on average for the rest.", "smiles": "O + [SiH3][Si]([SiH3])([SiH3])Cl >> Cl + O[Si]([SiH3])([SiH3])[SiH3]", "free_energy_at_25_C_kJ_per_mol": {"ωB97M-V": 22.1, "PBE0-D3(BJ)": 27.0, "r²SCAN-D4": 20.6, "LC-ωPBE-D3(BJ)": 23.1, "CCSD(T)": 24.1, "ωB97M-V in C-PCM": 15.8}, "energy_without_thermal_terms_by_ωB97M-V_kJ_per_mol": 36.6}, "starts_in_the_search": 14383, "series": ["Si–Cl, with H or SiH₃ on the centre, in which what changes is the number of SiH₃ groups on the centre", "Si(SiH₃)₃–Cl with each etchant"], "structures_ang": {"the separate cluster": ["Si 0.657 1.879 1.065", "Si -0.379 0.236 -0.254", "Si 1.070 -0.647 -1.876", "Si -1.388 -1.443 1.040", "Cl -1.948 1.209 -1.313", "H -0.328 2.460 2.014", "H 1.196 2.957 0.197", "H 1.770 1.257 1.828", "H 1.616 0.451 -2.715", "H 2.188 -1.349 -1.195", "H 0.336 -1.608 -2.739", "H -2.103 -2.399 0.157", "H -0.334 -2.166 1.799", "H -2.352 -0.836 1.992"], "the reactants' complex": ["Si 1.343 -1.877 0.142", "Si -0.600 -0.561 0.156", "Si -1.283 0.239 -1.942", "Si -0.773 0.978 1.922", "Cl -2.117 -2.044 0.567", "O 1.299 1.632 -0.213", "H 1.525 -2.478 1.489", "H 1.165 -2.976 -0.844", "H 2.559 -1.102 -0.211", "H -0.254 1.096 -2.584", "H -1.564 -0.922 -2.827", "H -2.534 1.026 -1.779", "H 0.542 1.186 2.577", "H -1.725 0.450 2.936", "H -1.289 2.280 1.429", "H 1.603 1.577 -1.132", "H 2.102 1.495 0.313"], "saddle 1": ["Si 1.178 -1.027 -1.427", "Si 0.105 0.182 0.331", "Si -0.127 2.234 -0.818", "Si -1.960 -0.858 0.675", "Cl 0.022 1.505 2.302", "O 1.411 -0.737 1.550", "H 1.556 -2.430 -1.090", "H 0.213 -1.062 -2.561", "H 2.410 -0.340 -1.908", "H -0.244 2.006 -2.288", "H 1.085 3.067 -0.592", "H -1.318 3.002 -0.368", "H -2.996 0.127 1.078", "H -1.828 -1.879 1.749", "H -2.407 -1.540 -0.570", "H 1.586 -1.690 1.430", "H 1.316 -0.561 2.506"], "the products' complex": ["Si -2.201 0.805 -0.708", "Si -0.069 0.174 0.062", "Si 0.007 0.245 2.413", "Si 0.476 -1.977 -0.709", "Cl 3.431 0.358 -2.189", "O 1.112 1.208 -0.589", "H -2.272 0.722 -2.191", "H -3.219 -0.107 -0.123", "H -2.512 2.200 -0.294", "H 1.346 -0.171 2.907", "H -1.020 -0.680 2.961", "H -0.275 1.620 2.904", "H 1.810 -2.401 -0.212", "H -0.554 -2.914 -0.190", "H 0.472 -2.026 -2.194", "H 2.384 0.787 -1.458", "H 1.083 2.158 -0.389"]}, "run_times": ["search by a learned potential (OrbMol-v2) plus a model of solvation, 3 runs (14 to 17 atoms): 21 to 2,003 s each on 16 vCPUs (AMD EPYC).", "convergence of saddles, with the descents to their ends, by B3LYP-D4 in C-PCM water, in PySCF (17 atoms): 333 s on 8 vCPUs (AMD EPYC).", "relaxation of the lowest candidates by B3LYP-D4 in C-PCM water, in PySCF, 2 runs (17 atoms): 110 to 160 s each on 8 vCPUs (AMD EPYC).", "vibrations by B3LYP-D4 in C-PCM water, in PySCF, 5 runs (14 to 17 atoms): 125 to 253 s each on 16 vCPUs (AMD EPYC, Intel Xeon).", "relaxation of the lowest candidates by B3LYP-D4 in C-PCM water, in PySCF, 4 runs (2 to 15 atoms): 16 to 36 s each on 4 vCPUs (AMD EPYC).", "search by a learned potential (OrbMol-v2) plus a model of solvation, 2 runs (2 to 3 atoms): 9 to 10 s each on 4 vCPUs (AMD EPYC).", "vibrations by B3LYP-D4 in C-PCM water, in PySCF, 2 runs (2 to 3 atoms): 7 s each on 4 vCPUs (AMD EPYC).", "def2-TZVPD single points in PySCF, in four functionals in SMD water, and in ωB97M-V also in C-PCM and a vacuum, 7 runs (2 to 17 atoms): 9 to 272 s each on 4 vCPUs (AMD EPYC, Intel Xeon)."]}